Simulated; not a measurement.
{"formula": "Cs3RbNp2Te6", "space_group": "C2/m", "property": "Bader charges", "method": {"name": "r²SCAN+rVV10, with Bader's analysis of the density", "program": "our DFT code", "known_error": "In our tests on over 100 crystals, our DFT code's and VASP's mean charges of an element differed by 0.01 e in the median, and by about 0.3 e at most, in perchlorates, where our DFT code's match a calculation with all the electrons."}, "notes": ["Sites are numbered by element in the order of the structure's list, and are given only where an element's atoms differ by 0.05 e or more.", "A Bader charge is not an oxidation state: in a salt it's usually smaller, and in an alloy it also counts how the atoms share the space.", "Our own script averages the atoms' charges, and gives any maximum of the density on a bond between two like atoms of a non-metal or metalloid to those atoms.", "The values leave out spin–orbit coupling.", "The remaining notes are on the crystal's structure and ground state.", "A partly filled 5f shell has several states in r²SCAN, and a calculation can end in one that is up to 0.1 eV per atom above the lowest, with another gap and another ranking of the magnetic orders.", "The ground state's moments on neptunium are the spins alone, without the orbital moments that spin–orbit coupling brings. The real moments on neptunium, and their order, may be quite different, or they may vanish.", "With moments on an open 5f shell, the gap in r²SCAN+rVV10 was typically one to two thirds of HSE06's in our tests, both without spin–orbit coupling, which may narrow them.", "With spin–orbit coupling a gap in r²SCAN+rVV10 is usually too narrow, so it needn't be nearer the real one than the gap without.", "r²SCAN+rVV10 can choose the wrong magnetic order, or give one to a crystal that really has none."], "caution": "The crystal's structure or ground state is in some doubt; see the notes after the results.", "structure": {"cell": {"a": 22.111, "b": 4.653, "c": 10.509, "beta": 107.94}, "sites": [["Cs", "2a", 0, 0, 0], ["Cs", "4i", 0.3485, 0, 0.667], ["Rb", "2c", 0, 0, 0.5], ["Np", "4i", 0.3282, 0, 0.1635], ["Te", "4i", 0.1752, 0, 0.644], ["Te", "4i", 0.1803, 0, 0.0467], ["Te", "4i", 0.4664, 0, 0.2362]], "relaxed_in": "r²SCAN+rVV10", "starting_structure": "a calculated one from the Alexandria database"}, "values": {"mean_charges_e": {"Cs": 0.76, "Rb": 0.76, "Np": 1.73, "Te": -1.08}, "charges_of_unlike_sites_e": {"Te1": -1.12, "Te2": -1.05, "Te3": -1.08}, "mean_basin_volumes_Å3": {"Cs": 42.0, "Rb": 29.0, "Np": 23.1, "Te": 51.8}}, "ground_state": {"method": "r²SCAN+rVV10", "program": "our DFT code", "energy_above_hull_meV_per_atom": 61, "magnetic_order": "antiferromagnetic"}, "notes_on_the_results": {"notes": ["The remaining notes are on the crystal's structure and ground state.", "Against the structure on which the magnetic orders were first compared, the lowest one's relaxation strains the crystal by up to 1.3%.", "The ground state's band edges weren't searched for again with spin–orbit coupling, so its gap with that may be too wide."]}, "run_times": {"this_property": ["Our DFT code, r²SCAN+rVV10 single point with Bader charges (24 atoms, 96 k-points, spin-polarised): 9.5 min on 16 vCPUs (Intel Xeon)."]}}